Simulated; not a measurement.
{"formula": "Na2GdTbO4", "space_group": "I-4m2", "property": "relaxed structure and formation energy", "method": {"name": "r²SCAN", "program": "our DFT code", "known_error": "On compounds of trivalent lanthanides with 4f in the core in our tests, it missed measured volumes by 1.5% and five formation enthalpies by 0.1 eV per atom on average. Its competing phases and elements may have used any of our builds. Put on one zero, their energies agreed within 0.13 meV per atom in nine of ten, but about one magnetic run in fifty ended in another state."}, "notes": ["A learned potential took the relaxation's first steps, and DFT finished it. No distortion of lower symmetry was looked for, except any that an order of spins or orbitals brings, so the crystal may be unstable against one.", "The hull is built from a list of measured and predicted phases of these elements, in the same method. Most of those were relaxed by a learned potential and then loosely by DFT, which in a few left the potential's cell as it was.", "A label such as Na1 counts that element's sites, in the structure's order.", "Our list of phases has no other structure of this formula, so none was compared.", "Tb is calculated as trivalent, with its 4f electrons held in the core, so their moment and levels are left out. Its PAW file is pslibrary's, regenerated with an added f projector that was set by agreement with VASP.", "Holding 4f in the core leaves false steps in formation energy from one lanthanide to the next. In our tests against measurement, and relative to La₂O₃, the sesquioxides in plain r²SCAN are bound too weakly by 0.4 eV for each Pr, 0.25 for Nd and 0.1 for Sm, and too strongly by up to 0.1 for Tb to Er and 0.2 for Tm. Gd's and Lu's, with 4f in the valence, are 0.15 and 0.2 too weak on that scale. The steps are smaller in alloys. The energy above the hull mostly cancels these steps. A frozen 4f shell overstates the lanthanides' contraction. In our r²SCAN tests against measured cells, insulators' volumes were typically 2% too large with Pr or Nd and 1 to 2% too small with Dy to Tm, against 0.5% too large with Y, La or Lu. Tb's filled 4f level can really lie above the anions' bands, and narrow the gap greatly. Tb₂O₃'s measured optical gap is 3.8 eV (quoted by Gillen et al., arXiv:1208.0503), while in our test HSE06 gave 5.1 with Tb's 4f shell frozen.", "Its gap is called direct or indirect in the zone of the magnetic cell, which is twice as large as the crystal's primitive cell and folds its bands.", "The gap in r²SCAN is usually too narrow, unless a real 4f level lies inside it.", "r²SCAN can choose the wrong magnetic order, or give one to a crystal that really has none."], "structure": {"cell": {"a": 4.631, "c": 10.413}, "sites": [["Na", "2a", 0, 0, 0], ["Na", "2c", 0, 0.5, 0.25], ["Gd", "2b", 0, 0, 0.5], ["Tb", "2d", 0, 0.5, 0.75], ["O", "4e", 0, 0, 0.2764], ["O", "4f", 0, 0.5, 0.5296]], "relaxed_in": "r²SCAN", "before_relaxation": {"source": "a calculated one from the Open Quantum Materials Database", "space_group": "I-4m2", "cell": {"a": 4.614, "c": 10.394}, "sites": [["Na", "2a", 0, 0, 0], ["Na", "2c", 0, 0.5, 0.25], ["Gd", "2b", 0, 0, 0.5], ["Tb", "2d", 0, 0.5, 0.75], ["O", "4e", 0, 0, 0.2779], ["O", "4f", 0, 0.5, 0.5285]]}}, "values": {"formation_energy_eV_per_atom": -2.999, "energy_above_hull_meV_per_atom": 1, "band_gap_eV": 4.55, "gap_is_direct": true, "least_direct_gap_eV": 4.55, "density_g_per_cm3": 6.34, "volume_Å3_per_atom": 13.96, "magnetic_order_without_the_4f_moments_of_Tb": "antiferromagnetic", "kind_of_order_is_decided_in_this_method": true, "net_moment_without_the_4f_moments_of_Tb_μB_per_formula_unit": 0.0, "dimensions_of_bonding": 3, "is_polar": false, "nearest_neighbours_Å": {"Tb–O": 2.29, "Gd–O": 2.33, "Na–O": 2.33}, "neighbours": {"Na1": "6 O (4 at 2.34 and 2 at 2.88 Å) [NaO₆ octahedron, uneven bonds, angles 82 to 98°]", "Na2": "6 O (4 at 2.33 and 2 at 2.91 Å) [NaO₆ octahedron, uneven bonds, angles 83 to 97°]", "Gd": "6 O (2 at 2.33 and 4 at 2.34 Å) [GdO₆ octahedron, angles 82 to 98°]", "Tb": "6 O (2 at 2.29 and 4 at 2.33 Å) [TbO₆ octahedron, angles 83 to 97°]", "O1": "1 Gd at 2.33 Å, 3 Na (2 at 2.33 and 1 at 2.88 Å) and 2 Tb at 2.33 Å", "O2": "1 Tb at 2.29 Å, 3 Na (2 at 2.34 and 1 at 2.91 Å) and 2 Gd at 2.34 Å"}, "shortest_distances_of_other_pairs_Å": {"Na–Gd": 3.27, "Na–Tb": 3.27, "Na–Na": 3.48, "Gd–Tb": 3.48}, "lowest_mixture_of_other_formulas": [{"formula": "NaGdO2", "space_group": "I4_1/amd", "share_of_atoms": 0.5, "formation_energy_eV_per_atom": -2.952, "structure_is_from": "the Materials Project"}, {"formula": "NaTbO2", "space_group": "I4_1/amd", "share_of_atoms": 0.5, "formation_energy_eV_per_atom": -3.047, "structure_is_from": "the Materials Project"}], "energy_above_that_mixture_meV_per_atom": 1}, "notes_on_the_results": {"notes": ["Through its 6 O, Na1 shares edges with 4 Na, 4 Gd and 4 Tb, and corners with 4 Na (Na–O–Na 165°) and 2 Gd. Through its 6 O, Na2 shares edges with 4 Na, 4 Gd and 4 Tb, and corners with 4 Na (Na–O–Na 166°) and 2 Tb. Through its 6 O, Gd shares edges with 8 Na and 4 Tb, and corners with 2 Na and 4 Gd (Gd–O–Gd 165°). Through its 6 O, Tb shares edges with 8 Na and 4 Gd, and corners with 2 Na and 4 Tb (Tb–O–Tb 166°).", "The formation energy is relative to bcc Na, ferromagnetic hcp Gd, hcp Tb (taken without spin, though weak 5d moments would lower that metal by about 20 meV per atom in r²SCAN with 4f frozen) and O₂ molecules."]}, "run_times": {"relaxation_and_ground_state": ["The learned potential PET-OMat, first guess at the structure, which DFT may not use (8 atoms): 12 s on 4 vCPUs (AMD EPYC).", "Our DFT code, r²SCAN single point, 8 runs (spin-polarised): from 10 s (8 atoms, 75 k-points, light settings) to 34 s (16 atoms, 64 k-points, light settings) on 4 vCPUs (Intel Xeon), summing to 2.8 min.", "Our DFT code, r²SCAN single point (16 atoms, 216 k-points, spin-polarised): 18 s on 16 vCPUs (Intel Xeon).", "Our DFT code, r²SCAN relaxation (8 atoms, 75 k-points, spin-polarised, 5 steps): 19 s on 4 vCPUs (Intel Xeon).", "Our DFT code, r²SCAN single point with band energies, 4 runs (16 atoms, 216 k-points, spin-polarised): from 17 s (bands at 14 k-points) to 33 s (bands at 70 k-points) on 16 vCPUs (Intel Xeon), summing to 97 s.", "Together these used 44 vCPU-minutes."]}}